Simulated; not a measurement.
{"formula": "Sr4HfO6", "space_group": "R-3c", "property": "effective masses", "method": {"name": "r²SCAN without spin–orbit coupling or phonons, as the bare bands' conductivity masses, averaged over each edge's carriers at 300 K", "program": "The DFT code and BoltzTraP2 26.3.1", "known_error": "We have no test on bands as narrow as its holes', whose masses depend strongly on the functional, and whose real carriers often hop as small polarons, while in our tests the electrons' masses of 12 semiconductors were 8% off HSE06's."}, "notes": ["A carrier's mass is the harmonic mean over directions.", "The distance to the next band is the least at one k-point, among the states within 0.1 eV of the edge.", "Coordinates of k are in the reciprocal axes of the conventional cell.", "The remaining notes are on the crystal's structure and ground state.", "The gap in r²SCAN is typically 20 to 30% too narrow, by our tests."], "caution": "Some of these results are doubtful; see the notes after them.", "values": {"electron_mass_mₑ": 1.9, "electron_masses_by_direction_mₑ": {"in the ab plane": 7.6, "along c": 0.76}, "electron_density_of_states_mass_mₑ": 6.5, "effective_density_of_conduction_states_at_300_K_per_cm3": 4.1e+20, "conduction_bottom_at": "zone-boundary point k = (0.5, 0.5, 0)", "distance_to_the_next_conduction_band_eV": 0.33, "hole_mass_mₑ": 5.3, "hole_masses_by_direction_mₑ": {"in the ab plane": 5.3, "along c": 5.4}, "hole_density_of_states_mass_mₑ": 10, "effective_density_of_valence_states_at_300_K_per_cm3": 8.2e+20, "valence_top_at": "Γ", "distance_to_the_next_valence_band_eV": 0.0}, "structure": {"cell": {"a": 9.924, "c": 12.12}, "sites": [["Sr", "6a", 0, 0, 0.25], ["Sr", "18e", 0.3572, 0, 0.25], ["Hf", "6b", 0, 0, 0], ["O", "36f", 0.0271, 0.1838, 0.3984]], "relaxed_in": "r²SCAN", "starting_structure": "a calculated one from the Alexandria database"}, "ground_state": {"method": "r²SCAN", "program": "dft", "energy_above_hull_meV_per_atom": 66, "magnetic_order": "none"}, "notes_on_the_results": {"notes": ["Two bands meet at the valence top.", "HSE06 puts the conduction bottom at Γ, so the electrons' masses may differ from these."]}, "run_times": {"this_property": ["r²SCAN single point with band energies, 5 runs (22 atoms, 32 k-points): from 6 s (bands at 26 k-points) to 37 s (bands at 320 k-points) on 16 vCPUs (AMD EPYC), summing to 1.7 min.", "r²SCAN single point with band energies (22 atoms, 32 k-points, bands at 7 k-points): 16 s on 4 vCPUs (AMD EPYC).", "BoltzTraP2, band interpolation and Boltzmann transport (22 atoms, 11 bands, 425 irreducible k-points): 16 s on 4 vCPUs (AMD EPYC).", "Together these used 30 vCPU-minutes."]}}